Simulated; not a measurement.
{"material": "monolayer MoTe₂ on Os(10-10)", "family": "contacts to monolayer semiconductors", "design": {"channel": "MoTe2", "contact": "Os", "face": "(10-10)"}, "system": "monolayer MoTe₂ on Os(10-10)", "channel": "MoTe₂", "contact": "Os", "contact_structure": "hcp", "contact_face": "(10-10)", "method": "One unstrained sheet on a slab of the contact, relaxed in r²SCAN+rVV10 by our DFT code, with 0.1 eV of Gaussian smearing, from a structure that the learned potential PET-MAD had chosen and relaxed. The free sheet's HSE06 band edges, with spin–orbit shifts from r²SCAN in VASP, are placed by the electrostatic potential at the sheet's innermost atoms. The values are the cells' weighted mean.", "check_against_measurements": {"summary": "Against published spectra of 18 monolayers on clean conductors (such as those of Bruix et al.), hole barriers were 0.20 eV off (root mean square, and 0.64 at worst), and the change from one channel to another 0.13 eV off, while three monolayer transistors' electron barriers (Xing et al. and Liu et al.) were 0.16 to 0.63 eV under the calculated ones. The change from one contact to another is much less sure: in those spectra it was 0.23 eV off, no better than predicting no change (0.20), and in devices, mostly of thicker flakes that were calculated as one sheet, it was 0.34 eV off against 0.42, a gain that rests on one laboratory's series, with only 5 of 14 large calculated changes measured at half their size or more. One more measured contact gave no result, as its relaxation didn't settle. A later comparison, with one spectrum each of MoSSe, WSSe, PtTe₂, phosphorene, arsenene and PbI₂ (such as that of Sakano et al.), was worse: their hole barriers were 0.38 eV off (0.73 for phosphorene), and a change of channel 0.41 eV, against 0.73 for predicting none. Beyond those, only the dichalcogenides of Mo and W, PtSe₂, InSe and GaSe were compared. The other properties, the metallic compounds and most of the other contacts weren't.", "properties": {"electron barrier": {"bar": "missed, with an error of 0.23 eV in a change of contact in spectra, against 0.20 for predicting no change, though it met the bar in devices and, over all the spectra, for a change of channel", "least_change_taken_as_resolved": "0.45 eV"}, "hole barrier": {"bar": "missed, with an error of 0.23 eV in a change of contact in spectra, against 0.20 for predicting no change, though it met the bar in devices and, over all the spectra, for a change of channel", "least_change_taken_as_resolved": "0.45 eV"}}, "failed": {"a barrier's change between two contacts, against spectra": "an error in a change of 0.23 eV, against a bar of 0.40 and 0.20 for predicting no change, though it beat that against devices"}}, "limits": "This is an ideal, clean and static contact to an undoped sheet, unlike a metal that is evaporated straight onto one. The free sheet's edges are moved rigidly, which leaves out the contact's screening of the gap and the mixing of their states. Barriers read from transistors can be far lower. Only pure Fe, Co and Ni have spin, and no charge density wave is looked for, though a contact's free top layer can relax into one. The sheet can shift one thin slab's work function by up to about 0.3 eV.", "caution": "Some of these results are doubtful; see the notes after them.", "definitions": "The electron barrier is the sheet's conduction edge less the Fermi level, and the hole barrier the Fermi level less its valence edge. The spacing is between the two facing planes of atoms. The work of separation parts the two without letting either relax.", "free_sheet": {"structure": "2H", "lattice_A": [3.539, 3.539], "ionisation_energy_eV": 5.079, "electron_affinity_eV": 3.703}, "values": {"electron_barrier_eV": 0.771, "hole_barrier_eV": 0.605, "work_function_of_slab_underside_eV": 5.154, "vacuum_level_change_on_adding_sheet_eV": -0.785, "rigid_work_of_separation_J_per_m2": 1.687, "spacing_between_outer_planes_A": 2.354}, "cells": [{"contact_thickness": "8 planes", "contact_strains": [0.0198, 0.0043], "area_A2": 108.45, "weight": 0.5, "values": {"electron_barrier_eV": 0.768, "hole_barrier_eV": 0.608, "work_function_of_slab_underside_eV": 5.159, "vacuum_level_change_on_adding_sheet_eV": -0.791, "rigid_work_of_separation_J_per_m2": 1.688, "spacing_between_outer_planes_A": 2.364}, "largest_force_eV_per_A": 0.037, "structure_from_learned_potential": {"cell_A": [[-7.078, 0.0, 0.0], [-1.769, -15.323, 0.0], [0.0, 0.0, 27.801]], "symbols": ["Mo", "Te", "Te", "Mo", "Te", "Te", "Mo", "Te", "Te", "Mo", "Te", "Te", "Mo", "Te", "Te", "Mo", "Te", "Te", "Mo", "Te", "Te", "Mo", "Te", "Te", "Mo", "Te", "Te", "Mo", "Te", "Te", "Os", "Os", "Os", "Os", "Os", "Os", "Os", "Os", "Os", "Os", "Os", "Os", "Os", "Os", "Os", "Os", "Os", "Os", "Os", "Os", "Os", "Os", "Os", "Os", "Os", "Os", "Os", "Os", "Os", "Os", "Os", "Os", "Os", "Os", "Os", "Os", "Os", "Os", "Os", "Os", "Os", "Os", "Os", "Os", "Os", "Os", "Os", "Os", "Os", "Os", "Os", "Os", "Os", "Os", "Os", "Os", "Os", "Os", "Os", "Os", "Os", "Os", "Os", "Os", "Os", "Os", "Os", "Os", "Os", "Os", "Os", "Os"], "positions_A": [[-7.38, -14.258, 18.969], [-7.423, -12.2, 20.721], [-7.363, -12.249, 17.1], [-3.891, -14.274, 18.99], [-3.856, -12.205, 20.729], [-3.87, -12.295, 17.108], [-5.636, -11.235, 18.932], [-5.705, -9.153, 20.672], [-5.68, -9.158, 17.157], [-7.499, -8.108, 18.882], [-7.48, -6.098, 20.715], [-7.503, -5.985, 17.157], [-2.107, -11.208, 18.894], [-2.126, -9.172, 20.697], [-2.12, -9.176, 17.028], [-3.894, -8.146, 18.934], [-3.963, -6.129, 20.751], [-3.997, -6.114, 17.126], [-5.694, -5.028, 18.956], [-5.705, -3.036, 20.792], [-5.673, -2.956, 17.151], [-2.224, -5.082, 18.981], [-2.158, -3.051, 20.784], [-2.217, -3.038, 17.213], [-3.936, -1.99, 19.027], [-3.882, 0.061, 20.801], [-3.881, 0.005, 17.167], [-0.381, -2.036, 18.974], [-0.331, 0.029, 20.75], [-0.322, 0.025, 17.218], [-1.192, -10.207, 14.609], [-3.946, -13.602, 14.638], [-0.573, -5.131, 14.636], [-3.322, -8.52, 14.601], [-6.136, -11.938, 14.621], [-0.031, -0.008, 14.634], [-2.715, -3.379, 14.646], [-5.471, -6.792, 14.615], [-4.936, -1.726, 14.679], [-8.578, -12.77, 13.907], [-2.471, -0.839, 13.91], [-7.942, -7.661, 13.898], [-3.653, -11.06, 13.906], [-6.402, -14.486, 13.913], [-7.365, -2.564, 13.907], [-3.021, -5.948, 13.918], [-5.8, -9.364, 13.932], [-5.193, -4.254, 13.909], [-7.176, -11.067, 12.374], [-2.851, -14.472, 12.374], [-6.586, -5.959, 12.374], [-2.261, -9.364, 12.374], [-5.013, -12.77, 12.374], [-5.996, -0.851, 12.374], [-1.671, -4.256, 12.374], [-4.424, -7.662, 12.374], [-3.834, -2.554, 12.374], [-7.471, -13.621, 11.607], [-1.376, -1.703, 11.607], [-6.881, -8.513, 11.607], [-2.556, -11.918, 11.607], [-3.539, 0.0, 11.607], [-6.291, -3.405, 11.607], [-1.966, -6.81, 11.607], [-4.718, -10.216, 11.607], [-4.129, -5.108, 11.607], [-6.095, -11.918, 9.977], [-1.769, -15.323, 9.977], [-5.505, -6.81, 9.977], [-1.18, -10.216, 9.977], [-3.932, -13.621, 9.977], [-4.915, -1.703, 9.977], [-0.59, -5.108, 9.977], [-3.342, -8.513, 9.977], [-2.752, -3.405, 9.977], [-6.39, -14.472, 9.202], [-7.372, -2.554, 9.202], [-5.8, -9.364, 9.202], [-8.552, -12.77, 9.202], [-2.458, -0.851, 9.202], [-5.21, -4.256, 9.202], [-7.962, -7.662, 9.202], [-3.637, -11.067, 9.202], [-3.047, -5.959, 9.202], [-5.013, -12.77, 7.647], [-5.996, -0.851, 7.647], [-4.424, -7.662, 7.647], [-7.176, -11.067, 7.647], [-2.851, -14.472, 7.647], [-3.834, -2.554, 7.647], [-6.586, -5.959, 7.647], [-2.261, -9.364, 7.647], [-1.671, -4.256, 7.647], [-3.539, 0.0, 7.0], [-6.291, -3.405, 7.0], [-4.718, -10.216, 7.0], [-7.471, -13.621, 7.0], [-1.376, -1.703, 7.0], [-4.129, -5.108, 7.0], [-6.881, -8.513, 7.0], [-2.556, -11.918, 7.0], [-1.966, -6.81, 7.0]]}, "structure_after_dft": {"cell_A": [[-7.078, 0.0, 0.0], [-1.769, -15.323, 0.0], [0.0, 0.0, 27.801]], "symbols": ["Mo", "Te", "Te", "Mo", "Te", "Te", "Mo", "Te", "Te", "Mo", "Te", "Te", "Mo", "Te", "Te", "Mo", "Te", "Te", "Mo", "Te", "Te", "Mo", "Te", "Te", "Mo", "Te", "Te", "Mo", "Te", "Te", "Os", "Os", "Os", "Os", "Os", "Os", "Os", "Os", "Os", "Os", "Os", "Os", "Os", "Os", "Os", "Os", "Os", "Os", "Os", "Os", "Os", "Os", "Os", "Os", "Os", "Os", "Os", "Os", "Os", "Os", "Os", "Os", "Os", "Os", "Os", "Os", "Os", "Os", "Os", "Os", "Os", "Os", "Os", "Os", "Os", "Os", "Os", "Os", "Os", "Os", "Os", "Os", "Os", "Os", "Os", "Os", "Os", "Os", "Os", "Os", "Os", "Os", "Os", "Os", "Os", "Os", "Os", "Os", "Os", "Os", "Os", "Os"], "positions_A": [[-7.75, -14.056, 18.754], [-7.895, -12.026, 20.527], [-7.873, -11.981, 16.815], [-4.465, -14.124, 18.727], [-4.374, -12.061, 20.492], [-4.384, -12.054, 16.871], [-6.148, -10.962, 18.754], [-6.171, -9.048, 20.677], [-6.117, -8.885, 16.939], [-7.834, -7.959, 18.83], [-7.886, -5.941, 20.677], [-7.878, -5.818, 17.186], [-2.595, -11.071, 18.725], [-2.581, -9.048, 20.575], [-2.637, -8.899, 17.11], [-4.451, -7.958, 18.938], [-4.388, -5.957, 20.776], [-4.445, -5.976, 17.115], [-6.065, -4.842, 18.947], [-6.095, -2.806, 20.743], [-6.062, -2.846, 17.046], [-2.659, -4.958, 18.946], [-2.57, -2.843, 20.673], [-2.598, -2.924, 17.206], [-4.378, -1.785, 18.908], [-4.338, 0.27, 20.648], [-4.393, 0.125, 16.85], [-0.736, -1.889, 18.874], [-0.795, 0.283, 20.506], [-0.746, 0.164, 17.111], [-1.154, -10.205, 14.643], [-3.94, -13.628, 14.639], [-0.615, -5.142, 14.66], [-3.302, -8.515, 14.633], [-6.081, -11.928, 14.666], [-0.052, -0.02, 14.624], [-2.738, -3.37, 14.651], [-5.456, -6.755, 14.695], [-4.972, -1.732, 14.735], [-8.563, -12.782, 13.97], [-2.487, -0.849, 13.946], [-7.932, -7.669, 13.944], [-3.627, -11.058, 13.958], [-6.405, -14.476, 13.991], [-7.382, -2.568, 13.946], [-3.027, -5.959, 13.952], [-5.785, -9.36, 14.004], [-5.205, -4.252, 13.944], [-7.176, -11.067, 12.411], [-2.851, -14.472, 12.411], [-6.586, -5.959, 12.411], [-2.261, -9.364, 12.411], [-5.013, -12.77, 12.411], [-5.996, -0.851, 12.411], [-1.671, -4.256, 12.411], [-4.424, -7.662, 12.411], [-3.834, -2.554, 12.411], [-7.471, -13.621, 11.665], [-1.376, -1.703, 11.665], [-6.881, -8.513, 11.665], [-2.556, -11.918, 11.665], [-3.539, 0.0, 11.665], [-6.291, -3.405, 11.665], [-1.966, -6.81, 11.665], [-4.718, -10.216, 11.665], [-4.129, -5.108, 11.665], [-6.095, -11.918, 10.023], [-1.769, -15.323, 10.023], [-5.505, -6.81, 10.023], [-1.18, -10.216, 10.023], [-3.932, -13.621, 10.023], [-4.915, -1.703, 10.023], [-0.59, -5.108, 10.023], [-3.342, -8.513, 10.023], [-2.752, -3.405, 10.023], [-6.39, -14.472, 9.26], [-7.372, -2.554, 9.26], [-5.8, -9.364, 9.26], [-8.552, -12.77, 9.26], [-2.458, -0.851, 9.26], [-5.21, -4.256, 9.26], [-7.962, -7.662, 9.26], [-3.637, -11.067, 9.26], [-3.047, -5.959, 9.26], [-5.013, -12.77, 7.691], [-5.996, -0.851, 7.691], [-4.424, -7.662, 7.691], [-7.176, -11.067, 7.691], [-2.851, -14.472, 7.691], [-3.834, -2.554, 7.691], [-6.586, -5.959, 7.691], [-2.261, -9.364, 7.691], [-1.671, -4.256, 7.691], [-3.539, 0.0, 7.065], [-6.291, -3.405, 7.065], [-4.718, -10.216, 7.065], [-7.471, -13.621, 7.065], [-1.376, -1.703, 7.065], [-4.129, -5.108, 7.065], [-6.881, -8.513, 7.065], [-2.556, -11.918, 7.065], [-1.966, -6.81, 7.065]]}}, {"contact_thickness": "10 planes", "contact_strains": [0.0198, 0.0043], "area_A2": 108.45, "weight": 0.5, "values": {"electron_barrier_eV": 0.773, "hole_barrier_eV": 0.603, "work_function_of_slab_underside_eV": 5.148, "vacuum_level_change_on_adding_sheet_eV": -0.78, "rigid_work_of_separation_J_per_m2": 1.686, "spacing_between_outer_planes_A": 2.343}, "largest_force_eV_per_A": 0.029, "structure_from_learned_potential": {"cell_A": [[-7.078, 0.0, 0.0], [-1.769, -15.323, 0.0], [0.0, 0.0, 30.164]], "symbols": ["Mo", "Te", "Te", "Mo", "Te", "Te", "Mo", "Te", "Te", "Mo", "Te", "Te", "Mo", "Te", "Te", "Mo", "Te", "Te", "Mo", "Te", "Te", "Mo", "Te", "Te", "Mo", "Te", "Te", "Mo", "Te", "Te", "Os", "Os", "Os", "Os", "Os", "Os", "Os", "Os", "Os", "Os", "Os", "Os", "Os", "Os", "Os", "Os", "Os", "Os", "Os", "Os", "Os", "Os", "Os", "Os", "Os", "Os", "Os", "Os", "Os", "Os", "Os", "Os", "Os", "Os", "Os", "Os", "Os", "Os", "Os", "Os", "Os", "Os", "Os", "Os", "Os", "Os", "Os", "Os", "Os", "Os", "Os", "Os", "Os", "Os", "Os", "Os", "Os", "Os", "Os", "Os", "Os", "Os", "Os", "Os", "Os", "Os", "Os", "Os", "Os", "Os", "Os", "Os", "Os", "Os", "Os", "Os", "Os", "Os", "Os", "Os", "Os", "Os", "Os", "Os", "Os", "Os", "Os", "Os", "Os", "Os"], "positions_A": [[-7.383, -14.258, 21.332], [-7.426, -12.2, 23.084], [-7.367, -12.25, 19.462], [-3.895, -14.274, 21.352], [-3.86, -12.205, 23.092], [-3.874, -12.295, 19.47], [-5.64, -11.235, 21.295], [-5.708, -9.154, 23.035], [-5.684, -9.159, 19.518], [-7.501, -8.108, 21.245], [-7.483, -6.098, 23.078], [-7.506, -5.985, 19.521], [-2.111, -11.208, 21.257], [-2.13, -9.172, 23.06], [-2.123, -9.176, 19.393], [-3.898, -8.146, 21.297], [-3.966, -6.129, 23.115], [-4.001, -6.114, 19.486], [-5.697, -5.028, 21.319], [-5.708, -3.036, 23.156], [-5.676, -2.956, 19.513], [-2.229, -5.082, 21.344], [-2.161, -3.051, 23.147], [-2.22, -3.037, 19.577], [-3.94, -1.99, 21.39], [-3.886, 0.061, 23.164], [-3.886, 0.004, 19.528], [-0.384, -2.036, 21.338], [-0.335, 0.029, 23.112], [-0.326, 0.025, 19.582], [-1.193, -10.207, 16.973], [-3.947, -13.602, 17.002], [-0.573, -5.131, 17.0], [-3.322, -8.52, 16.964], [-6.137, -11.938, 16.985], [-0.032, -0.007, 16.998], [-2.715, -3.378, 17.009], [-5.47, -6.79, 16.98], [-4.936, -1.725, 17.045], [-8.58, -12.77, 16.271], [-2.472, -0.839, 16.274], [-7.942, -7.66, 16.262], [-3.654, -11.059, 16.27], [-6.403, -14.486, 16.277], [-7.366, -2.564, 16.271], [-3.02, -5.947, 16.282], [-5.8, -9.363, 16.297], [-5.193, -4.253, 16.273], [-7.176, -11.067, 14.738], [-2.851, -14.472, 14.738], [-6.586, -5.959, 14.738], [-2.261, -9.364, 14.738], [-5.013, -12.77, 14.738], [-5.996, -0.851, 14.738], [-1.671, -4.256, 14.738], [-4.424, -7.662, 14.738], [-3.834, -2.554, 14.738], [-7.471, -13.621, 13.962], [-1.376, -1.703, 13.962], [-6.881, -8.513, 13.962], [-2.556, -11.918, 13.962], [-3.539, 0.0, 13.962], [-6.291, -3.405, 13.962], [-1.966, -6.81, 13.962], [-4.718, -10.216, 13.962], [-4.129, -5.108, 13.962], [-6.095, -11.918, 12.356], [-1.769, -15.323, 12.356], [-5.505, -6.81, 12.356], [-1.18, -10.216, 12.356], [-3.932, -13.621, 12.356], [-4.915, -1.703, 12.356], [-0.59, -5.108, 12.356], [-3.342, -8.513, 12.356], [-2.752, -3.405, 12.356], [-6.39, -14.472, 11.588], [-7.372, -2.554, 11.588], [-5.8, -9.364, 11.588], [-8.552, -12.77, 11.588], [-2.458, -0.851, 11.588], [-5.21, -4.256, 11.588], [-7.962, -7.662, 11.588], [-3.637, -11.067, 11.588], [-3.047, -5.959, 11.588], [-5.013, -12.77, 9.985], [-5.996, -0.851, 9.985], [-4.424, -7.662, 9.985], [-7.176, -11.067, 9.985], [-2.851, -14.472, 9.985], [-3.834, -2.554, 9.985], [-6.586, -5.959, 9.985], [-2.261, -9.364, 9.985], [-1.671, -4.256, 9.985], [-3.539, 0.0, 9.204], [-6.291, -3.405, 9.204], [-4.718, -10.216, 9.204], [-7.471, -13.621, 9.204], [-1.376, -1.703, 9.204], [-4.129, -5.108, 9.204], [-6.881, -8.513, 9.204], [-2.556, -11.918, 9.204], [-1.966, -6.81, 9.204], [-3.932, -13.621, 7.646], [-4.915, -1.703, 7.646], [-3.342, -8.513, 7.646], [-6.095, -11.918, 7.646], [-1.769, -15.323, 7.646], [-2.752, -3.405, 7.646], [-5.505, -6.81, 7.646], [-1.18, -10.216, 7.646], [-0.59, -5.108, 7.646], [-2.458, -0.851, 7.0], [-5.21, -4.256, 7.0], [-3.637, -11.067, 7.0], [-6.39, -14.472, 7.0], [-7.372, -2.554, 7.0], [-3.047, -5.959, 7.0], [-5.8, -9.364, 7.0], [-8.552, -12.77, 7.0], [-7.962, -7.662, 7.0]]}, "structure_after_dft": {"cell_A": [[-7.078, 0.0, 0.0], [-1.769, -15.323, 0.0], [0.0, 0.0, 30.164]], "symbols": ["Mo", "Te", "Te", "Mo", "Te", "Te", "Mo", "Te", "Te", "Mo", "Te", "Te", "Mo", "Te", "Te", "Mo", "Te", "Te", "Mo", "Te", "Te", "Mo", "Te", "Te", "Mo", "Te", "Te", "Mo", "Te", "Te", "Os", "Os", "Os", "Os", "Os", "Os", "Os", "Os", "Os", "Os", "Os", "Os", "Os", "Os", "Os", "Os", "Os", "Os", "Os", "Os", "Os", "Os", "Os", "Os", "Os", "Os", "Os", "Os", "Os", "Os", "Os", "Os", "Os", "Os", "Os", "Os", "Os", "Os", "Os", "Os", "Os", "Os", "Os", "Os", "Os", "Os", "Os", "Os", "Os", "Os", "Os", "Os", "Os", "Os", "Os", "Os", "Os", "Os", "Os", "Os", "Os", "Os", "Os", "Os", "Os", "Os", "Os", "Os", "Os", "Os", "Os", "Os", "Os", "Os", "Os", "Os", "Os", "Os", "Os", "Os", "Os", "Os", "Os", "Os", "Os", "Os", "Os", "Os", "Os", "Os"], "positions_A": [[-7.744, -14.058, 21.089], [-7.861, -12.011, 22.848], [-7.85, -11.991, 19.153], [-4.448, -14.11, 21.057], [-4.35, -12.042, 22.818], [-4.356, -12.034, 19.198], [-6.114, -10.935, 21.073], [-6.138, -9.032, 23.003], [-6.084, -8.843, 19.248], [-7.802, -7.944, 21.163], [-7.86, -5.932, 23.017], [-7.862, -5.802, 19.53], [-2.566, -11.06, 21.055], [-2.553, -9.035, 22.901], [-2.601, -8.888, 19.442], [-4.422, -7.938, 21.264], [-4.365, -5.947, 23.115], [-4.413, -5.948, 19.446], [-6.042, -4.833, 21.285], [-6.076, -2.797, 23.082], [-6.046, -2.838, 19.386], [-2.637, -4.943, 21.293], [-2.551, -2.83, 23.019], [-2.577, -2.912, 19.548], [-4.358, -1.777, 21.248], [-4.321, 0.282, 22.98], [-4.382, 0.134, 19.188], [-0.72, -1.874, 21.217], [-0.786, 0.297, 22.848], [-0.74, 0.167, 19.445], [-1.155, -10.2, 16.999], [-3.942, -13.633, 16.998], [-0.608, -5.133, 17.012], [-3.302, -8.519, 16.976], [-6.085, -11.93, 17.022], [-0.046, -0.013, 16.97], [-2.742, -3.376, 17.003], [-5.473, -6.776, 17.063], [-4.958, -1.718, 17.092], [-8.565, -12.78, 16.32], [-2.485, -0.85, 16.292], [-7.93, -7.665, 16.29], [-3.626, -11.059, 16.309], [-6.403, -14.475, 16.338], [-7.382, -2.571, 16.298], [-3.029, -5.954, 16.305], [-5.788, -9.363, 16.351], [-5.205, -4.256, 16.296], [-7.176, -11.067, 14.76], [-2.851, -14.472, 14.76], [-6.586, -5.959, 14.76], [-2.261, -9.364, 14.76], [-5.013, -12.77, 14.76], [-5.996, -0.851, 14.76], [-1.671, -4.256, 14.76], [-4.424, -7.662, 14.76], [-3.834, -2.554, 14.76], [-7.471, -13.621, 14.008], [-1.376, -1.703, 14.008], [-6.881, -8.513, 14.008], [-2.556, -11.918, 14.008], [-3.539, 0.0, 14.008], [-6.291, -3.405, 14.008], [-1.966, -6.81, 14.008], [-4.718, -10.216, 14.008], [-4.129, -5.108, 14.008], [-6.095, -11.918, 12.406], [-1.769, -15.323, 12.406], [-5.505, -6.81, 12.406], [-1.18, -10.216, 12.406], [-3.932, -13.621, 12.406], [-4.915, -1.703, 12.406], [-0.59, -5.108, 12.406], [-3.342, -8.513, 12.406], [-2.752, -3.405, 12.406], [-6.39, -14.472, 11.634], [-7.372, -2.554, 11.634], [-5.8, -9.364, 11.634], [-8.552, -12.77, 11.634], [-2.458, -0.851, 11.634], [-5.21, -4.256, 11.634], [-7.962, -7.662, 11.634], [-3.637, -11.067, 11.634], [-3.047, -5.959, 11.634], [-5.013, -12.77, 10.044], [-5.996, -0.851, 10.044], [-4.424, -7.662, 10.044], [-7.176, -11.067, 10.044], [-2.851, -14.472, 10.044], [-3.834, -2.554, 10.044], [-6.586, -5.959, 10.044], [-2.261, -9.364, 10.044], [-1.671, -4.256, 10.044], [-3.539, 0.0, 9.278], [-6.291, -3.405, 9.278], [-4.718, -10.216, 9.278], [-7.471, -13.621, 9.278], [-1.376, -1.703, 9.278], [-4.129, -5.108, 9.278], [-6.881, -8.513, 9.278], [-2.556, -11.918, 9.278], [-1.966, -6.81, 9.278], [-3.932, -13.621, 7.703], [-4.915, -1.703, 7.703], [-3.342, -8.513, 7.703], [-6.095, -11.918, 7.703], [-1.769, -15.323, 7.703], [-2.752, -3.405, 7.703], [-5.505, -6.81, 7.703], [-1.18, -10.216, 7.703], [-0.59, -5.108, 7.703], [-2.458, -0.851, 7.071], [-5.21, -4.256, 7.071], [-3.637, -11.067, 7.071], [-6.39, -14.472, 7.071], [-7.372, -2.554, 7.071], [-3.047, -5.959, 7.071], [-5.8, -9.364, 7.071], [-8.552, -12.77, 7.071], [-7.962, -7.662, 7.071]]}}], "notes_on_the_results": {"notes": ["the sheet is chemically bound, by over 1 J/m², so mixed states may lie in its gap, and the barriers only say where the free sheet's edges would lie"]}, "run_times": ["starting structure from the learned potential PET-MAD, 2 runs (102 to 120 atoms): 90 to 123 s each on 16 vCPUs (AMD EPYC).", "r²SCAN+rVV10 relaxation in our DFT code, 2 runs (102 to 120 atoms): 1,570 to 3,576 s each on 60 vCPUs (AMD EPYC, Intel Xeon).", "r²SCAN+rVV10 single point in our DFT code, 2 runs (102 to 120 atoms): 155 to 337 s each on 60 vCPUs (AMD EPYC, Intel Xeon).", "r²SCAN+rVV10 single points on the whole and its two parts in our DFT code, 2 runs (102 to 120 atoms): 134 to 329 s each on 60 vCPUs (AMD EPYC, Intel Xeon)."]}